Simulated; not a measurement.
{"material": "amorphous Lu₁O₁.₀₉N₀.₂₇ on 4H-SiC", "family": "amorphous insulators on GaN and silicon carbide", "design": {"channel": "4H-SiC", "host": "Lu", "guest": null, "share": 0.2, "nitrogen": 0.2}, "what": "one cell of amorphous Lu₁O₁.₀₉N₀.₂₇", "formula": "Lu44N12O48", "method": "Quenched from the melt with the learned potential PET-MAD, which also gave the vibrations, and relaxed with its cell in r²SCAN (our DFT code). The gap with vibrations is from one snapshot, so its difference from the gap at rest is noisy. A gap is at Γ. It passes over one filled level for every 20 anions, and up to as many empty ones that are spread over fewer than ten atoms. The optical permittivity is from r²SCAN in VASP.", "check_against_measurements": {"summary": "Barriers for holes were compared with 18 photoemission values from three groups, mostly of simple oxides on GaN. A change of insulator within one group's values was 0.63 eV off, against 1.03 eV for predicting no change, but among the metal oxides alone it was hardly better than predicting no change. Barriers for electrons failed the same check (1.6 eV off, no better than no change), and oxynitrides, the interface's own dipole and the other properties are unchecked.", "properties": {"barrier for holes": {"bar": "missed, with an error in a change of 0.63 eV, where 0.5 was allowed and predicting no change gives 1.03", "least_change_taken_as_resolved": "0.65 eV"}}, "failed": {"barrier for electrons": "an error in a change of 1.63 eV, against a bar of 0.50 and 1.60 for predicting no change"}}, "known_limit": "Against 12 measured cases on GaN and SiC, ten of this method's conduction edges were within about 0.8 eV, as often high as low. MgO's was about 3 eV too low, and that of an oxide of Al and Ti 1.5 eV too high. So a change in the barrier for electrons between insulators was no better than predicting none.", "caveats": ["By our own rule, a cell is partly crystallised if its cations' strongest Bragg peak is over half a perfect crystal's. Glassy ones have 0.15 to 0.4 of it, and some lie between.", "The hybrid's gaps of these glasses can miss those of real films by about 2 eV either way. Silica's is 9.9 eV against a measured 8.9 (Afanas'ev and Stesmans, 2000), and MgO's barriers on GaN are 2.3 eV for holes and 0.1 for electrons, against a measured 1.2 and 2.8 (Supardan and colleagues, 2019)."], "quench_ps": 13.8, "partly_crystallised": false, "density_g_cm3": 9.58, "optical_permittivity_zz": 4.261, "gap_ev": {"r2scan": 2.594, "hse06": 3.404, "dielectric_dependent_pbe0": 4.01, "dielectric_dependent_pbe0_with_vibrations": 3.794}, "cations": {"Lu": {"anions_around": 6.068, "median_bond_angstrom": 2.253}}, "largest_force_left_ev_angstrom": 0.047, "structure_from_learned_potential": {"lattice_angstrom": [[11.427, 0.0, 0.0], [0.0, 11.427, 0.0], [0.0, 0.0, 11.427]], "sites_fractional": [["O", 0.7827, 0.844, 0.0552], ["O", 0.0568, 0.4799, 0.2492], ["O", 0.8158, 0.4009, 0.3162], ["Lu", 0.4824, 0.8004, 0.3235], ["O", 0.7887, 0.5975, 0.5099], ["O", 0.0138, 0.3965, 0.491], ["Lu", 0.6405, 0.97, 0.0311], ["Lu", 0.629, 0.2633, 0.7468], ["Lu", 0.73, 0.7713, 0.5613], ["O", 0.1789, 0.6311, 0.6694], ["Lu", 0.5848, 0.6997, 0.8149], ["O", 0.6662, 0.8281, 0.3958], ["N", 0.5707, 0.3735, 0.1748], ["Lu", 0.1241, 0.2668, 0.8587], ["Lu", 0.8665, 0.7799, 0.8767], ["O", 0.9954, 0.3816, 0.748], ["Lu", 0.4651, 0.0534, 0.2405], ["Lu", 0.8859, 0.0316, 0.6296], ["O", 0.4314, 0.9583, 0.4175], ["O", 0.0142, 0.8436, 0.0187], ["Lu", 0.362, 0.8983, 0.7959], ["Lu", 0.1306, 0.455, 0.6265], ["Lu", 0.1713, 0.6835, 0.854], ["O", 0.8948, 0.7075, 0.2676], ["N", 0.169, 0.6638, 0.1351], ["N", 0.4661, 0.0541, 0.7337], ["Lu", 0.4068, 0.4634, 0.8529], ["O", 0.5505, 0.2559, 0.5816], ["O", 0.4389, 0.4782, 0.6671], ["N", 0.0965, 0.9698, 0.2307], ["Lu", 0.0776, 0.9677, 0.8612], ["O", 0.0304, 0.1181, 0.7263], ["O", 0.2345, 0.3062, 0.6957], ["O", 0.6794, 0.984, 0.5807], ["Lu", 0.6463, 0.9784, 0.7645], ["O", 0.4894, 0.1203, 0.0665], ["Lu", 0.7178, 0.0157, 0.3985], ["N", 0.2997, 0.1675, 0.2569], ["O", 0.0281, 0.8065, 0.7721], ["Lu", 0.1499, 0.1464, 0.1285], ["N", 0.081, 0.689, 0.4333], ["O", 0.0233, 0.1069, 0.9861], ["O", 0.2322, 0.8607, 0.9269], ["Lu", 0.6528, 0.5438, 0.0618], ["Lu", 0.385, 0.2936, 0.1443], ["Lu", 0.655, 0.3162, 0.3428], ["Lu", 0.6327, 0.2512, 0.0312], ["O", 0.7947, 0.1748, 0.7218], ["O", 0.2999, 0.4437, 0.2232], ["O", 0.3237, 0.1568, 0.5111], ["Lu", 0.978, 0.1053, 0.3586], ["O", 0.0257, 0.3771, 0.9954], ["Lu", 0.6352, 0.5112, 0.5746], ["Lu", 0.9805, 0.6665, 0.1009], ["N", 0.033, 0.2351, 0.2387], ["N", 0.5682, 0.6806, 0.617], ["O", 0.3771, 0.7148, 0.7752], ["Lu", 0.3814, 0.3348, 0.558], ["O", 0.7888, 0.3285, 0.9681], ["O", 0.5162, 0.5747, 0.9402], ["O", 0.8586, 0.9654, 0.2871], ["O", 0.8673, 0.9741, 0.8447], ["Lu", 0.3825, 0.6452, 0.6019], ["Lu", 0.9203, 0.979, 0.1078], ["O", 0.5407, 0.4366, 0.4289], ["O", 0.7392, 0.404, 0.6857], ["O", 0.9165, 0.8667, 0.5325], ["Lu", 0.3992, 0.1582, 0.8958], ["O", 0.5475, 0.8742, 0.8913], ["Lu", 0.8519, 0.1524, 0.9003], ["Lu", 0.2025, 0.0998, 0.6425], ["O", 0.377, 0.6588, 0.391], ["Lu", 0.7258, 0.7771, 0.2264], ["O", 0.3475, 0.8967, 0.2206], ["O", 0.2331, 0.5124, 0.8966], ["O", 0.8467, 0.5314, 0.0893], ["Lu", 0.0928, 0.7871, 0.6014], ["Lu", 0.9132, 0.3655, 0.1559], ["O", 0.7765, 0.1043, 0.0792], ["N", 0.2585, 0.2772, 0.0073], ["Lu", 0.9216, 0.5459, 0.3899], ["O", 0.6584, 0.1133, 0.8919], ["Lu", 0.4735, 0.5225, 0.2818], ["O", 0.2291, 0.9084, 0.6563], ["O", 0.2529, 0.4449, 0.4732], ["O", 0.5969, 0.9259, 0.2046], ["O", 0.998, 0.6246, 0.9161], ["O", 0.1015, 0.0369, 0.4826], ["Lu", 0.8851, 0.4768, 0.8892], ["Lu", 0.4951, 0.0795, 0.5483], ["Lu", 0.8806, 0.3063, 0.6073], ["Lu", 0.1779, 0.4655, 0.0649], ["O", 0.735, 0.809, 0.7468], ["Lu", 0.2025, 0.8467, 0.1131], ["Lu", 0.991, 0.8369, 0.3576], ["O", 0.747, 0.6185, 0.8932], ["N", 0.5104, 0.3105, 0.8919], ["O", 0.5896, 0.1398, 0.3523], ["Lu", 0.2045, 0.6106, 0.319], ["Lu", 0.1513, 0.3434, 0.3425], ["O", 0.2311, 0.0888, 0.836], ["Lu", 0.2508, 0.0156, 0.3678], ["N", 0.8453, 0.1503, 0.482], ["N", 0.5849, 0.6545, 0.2071]]}, "structure_after_r2scan": {"lattice_angstrom": [[11.355, -0.13, -0.116], [-0.13, 11.595, -0.225], [-0.116, -0.225, 11.374]], "sites_fractional": [["O", 0.7743, 0.8466, 0.0485], ["O", 0.055, 0.4893, 0.247], ["O", 0.8206, 0.4042, 0.3217], ["Lu", 0.4793, 0.806, 0.3205], ["O", 0.7958, 0.5995, 0.519], ["O", 0.0213, 0.4091, 0.4942], ["Lu", 0.6374, 0.9714, 0.0312], ["Lu", 0.6466, 0.2722, 0.7624], ["Lu", 0.7267, 0.7701, 0.5593], ["O", 0.1689, 0.6281, 0.6701], ["Lu", 0.5698, 0.6964, 0.8132], ["O", 0.664, 0.8286, 0.3939], ["N", 0.5751, 0.3758, 0.1785], ["Lu", 0.1272, 0.2634, 0.8555], ["Lu", 0.8577, 0.774, 0.8762], ["O", 0.003, 0.3746, 0.7466], ["Lu", 0.4646, 0.056, 0.2369], ["Lu", 0.8896, 0.0375, 0.6282], ["O", 0.4336, 0.9638, 0.4164], ["O", 0.0056, 0.8344, 0.0227], ["Lu", 0.356, 0.8935, 0.7968], ["Lu", 0.1411, 0.4496, 0.6422], ["Lu", 0.159, 0.6783, 0.8585], ["O", 0.89, 0.7086, 0.2672], ["N", 0.1698, 0.6637, 0.1199], ["N", 0.4569, 0.0452, 0.7279], ["Lu", 0.3974, 0.4451, 0.8557], ["O", 0.5634, 0.2596, 0.5944], ["O", 0.4473, 0.475, 0.6786], ["N", 0.0953, 0.9794, 0.2274], ["Lu", 0.0775, 0.9641, 0.8521], ["O", 0.0404, 0.1164, 0.7291], ["O", 0.2497, 0.3016, 0.7054], ["O", 0.6824, 0.9866, 0.5811], ["Lu", 0.6413, 0.9712, 0.7621], ["O", 0.4935, 0.1158, 0.0638], ["Lu", 0.7166, 0.0175, 0.3956], ["N", 0.3065, 0.1697, 0.2533], ["O", 0.0198, 0.7939, 0.7761], ["Lu", 0.1506, 0.1517, 0.1291], ["N", 0.0858, 0.6993, 0.4225], ["O", 0.0238, 0.0962, 0.9882], ["O", 0.2259, 0.8565, 0.9255], ["Lu", 0.6429, 0.5404, 0.0554], ["Lu", 0.3872, 0.2997, 0.148], ["Lu", 0.6576, 0.3189, 0.3443], ["Lu", 0.6369, 0.2486, 0.0386], ["O", 0.809, 0.1853, 0.7235], ["O", 0.2999, 0.4505, 0.2279], ["O", 0.33, 0.1573, 0.5129], ["Lu", 0.9813, 0.1123, 0.3574], ["O", 0.0214, 0.3688, 0.9949], ["Lu", 0.6423, 0.5087, 0.5855], ["Lu", 0.9763, 0.6589, 0.1002], ["N", 0.0382, 0.2445, 0.2427], ["N", 0.5664, 0.6717, 0.6084], ["O", 0.3752, 0.718, 0.7595], ["Lu", 0.3917, 0.3323, 0.5615], ["O", 0.7816, 0.3205, 0.9514], ["O", 0.5, 0.5733, 0.9376], ["O", 0.8581, 0.9657, 0.2867], ["O", 0.8668, 0.9725, 0.8303], ["Lu", 0.3802, 0.6283, 0.5924], ["Lu", 0.9214, 0.9765, 0.1073], ["O", 0.5434, 0.4333, 0.4362], ["O", 0.7559, 0.4155, 0.7039], ["O", 0.9173, 0.8658, 0.5346], ["Lu", 0.4083, 0.1532, 0.8927], ["O", 0.5385, 0.8738, 0.8903], ["Lu", 0.8553, 0.147, 0.9028], ["Lu", 0.2142, 0.0962, 0.6469], ["O", 0.3788, 0.6622, 0.387], ["Lu", 0.7228, 0.7792, 0.2211], ["O", 0.3443, 0.8978, 0.2185], ["O", 0.2177, 0.5028, 0.8814], ["O", 0.8404, 0.5221, 0.0837], ["Lu", 0.0861, 0.7793, 0.6045], ["Lu", 0.9142, 0.3674, 0.1576], ["O", 0.7791, 0.1065, 0.0803], ["N", 0.2623, 0.2881, 0.006], ["Lu", 0.9252, 0.555, 0.394], ["O", 0.6588, 0.1097, 0.8871], ["Lu", 0.4792, 0.5264, 0.2907], ["O", 0.2079, 0.9106, 0.6693], ["O", 0.2666, 0.449, 0.4905], ["O", 0.5972, 0.9281, 0.2051], ["O", 0.987, 0.6173, 0.9134], ["O", 0.1045, 0.0478, 0.4817], ["Lu", 0.873, 0.4695, 0.879], ["Lu", 0.5013, 0.0832, 0.5513], ["Lu", 0.8834, 0.3115, 0.6043], ["Lu", 0.1771, 0.4619, 0.0562], ["O", 0.7222, 0.8032, 0.7476], ["Lu", 0.1962, 0.8485, 0.1089], ["Lu", 0.9909, 0.8436, 0.3591], ["O", 0.7356, 0.6149, 0.8914], ["N", 0.5164, 0.3088, 0.9002], ["O", 0.5933, 0.1443, 0.3515], ["Lu", 0.2059, 0.6226, 0.3028], ["Lu", 0.1506, 0.3624, 0.3476], ["O", 0.2344, 0.0866, 0.8467], ["Lu", 0.2521, 0.0246, 0.3659], ["N", 0.8478, 0.1529, 0.4805], ["N", 0.5816, 0.6538, 0.2026]]}, "run_times": ["r²SCAN and HSE06 on the channel's crystal in our DFT code (8 atoms): 8 s on 16 vCPUs (Intel Xeon).", "melt, quench and vibrations of the glass with PET-MAD, 6 runs (104 atoms): 1,142 to 2,724 s each on 4 vCPUs (AMD EPYC, Intel Xeon).", "r²SCAN relaxation of the glass in our DFT code, 6 runs (104 atoms): 261 to 567 s each on 16 vCPUs (AMD EPYC, Intel Xeon).", "levels of the glass in our DFT code, once with HSE06 and twice with dielectric-dependent PBE0, 6 runs (104 atoms): 663 to 1,160 s each on 16 vCPUs (AMD EPYC, Intel Xeon).", "melt and quench of the insulator on the channel with PET-MAD, 10 runs (276 atoms): 730 to 1,706 s each on 16 vCPUs (AMD EPYC, Intel Xeon).", "r²SCAN relaxation of the stack in our DFT code, 10 runs (372 atoms): 313 to 603 s each on 16 vCPUs (AMD EPYC, Intel Xeon)."]}